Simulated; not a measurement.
{"formula": "BeSiAsP", "space_group": "Cc", "property": "self-trapping of a carrier as a small polaron", "of": {"carrier": "hole"}, "method": {"name": "r²SCAN supercell at one k-point, searched from several distortions in PBEsol, with the carrier's self-interaction avoided by taking its energy from an orbital of the distorted, neutral cell and its forces from a run with a twentieth of it", "program": "VASP 6.6.1, with our DFT code for the permittivities", "known_error": "In 34 cases in oxides and halides, of which only three were free holes, it agreed with measurement on whether a carrier traps itself."}, "notes": ["A starting distortion around a single atom was calculated for As and P, and for no other element.", "The remaining notes are on the crystal's structure and ground state.", "The gap in r²SCAN is typically 20 to 30% too narrow, by our tests."], "structure": {"cell": {"a": 7.39, "b": 7.39, "c": 6.372, "beta": 125.22}, "sites": [["Be", "4a", 0, 0.133, 0], ["Si", "4a", 0.0134, 0.3807, 0.4999], ["As", "4a", 0.1241, 0.1164, 0.7501], ["P", "4a", 0.1392, 0.3685, 0.2499]], "relaxed_in": "r²SCAN", "starting_structure": "a calculated one from the Open Quantum Materials Database"}, "values": {"trapping_energy_eV": 0.0}, "ground_state": {"method": "r²SCAN", "program": "our DFT code", "energy_above_hull_meV_per_atom": 4, "magnetic_order": "none"}, "notes_on_the_results": {"notes": ["The supercell has 48 atoms, and its images lie 9.8 Å apart. In that cell, at one mean-value k-point, away from Γ, VASP relaxed two starting distortions with PBEsol, in which none bound the hole, and then the likeliest of them with r²SCAN. In r²SCAN, at that k-point, the undistorted cell's highest filled orbital is 42% on As, 36% on P, 13% on Be and 8% on Si, counting only what lies within spheres about the atoms.", "No self-trapped hole was found. From the likeliest starting structure it spread too far to count as localised in both functionals, even when the forces that it exerts on the atoms were artificially increased. So the trapping energy is given as 0. A large polaron, wider than the cell, isn't ruled out."]}, "run_times": {"this_property": ["Our DFT code, r²SCAN single point (8 atoms, 75 k-points): 9 s on 4 vCPUs (AMD EPYC).", "Our DFT code, r²SCAN DFPT Γ-point phonons, permittivity and Born charges with their ground state (8 atoms, 147 k-points, 686-point k-mesh for the density and further k-points of its own for the field's response): 75 s on 16 vCPUs (AMD EPYC)."]}}